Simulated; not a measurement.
{"formula": "Cu", "space_group": "R-3m", "property": "surface energy and work function", "of": {"face": "(1 0 -1 1)", "termination": "Cu, with Cu at 0.48 Å and Cu at 0.97 Å beneath it as cut"}, "method": {"name": "r²SCAN on a slab", "program": "dft", "known_error": "In our r²SCAN tests, work functions were 0.2 eV too low on average and up to 0.7 (37 faces of 16 crystals), and five elements' mean surface energies within 21% of measurement; compounds' are untested."}, "notes": ["The surface stress is rough: in our test on one face of a metal, it went from 0.8 to 1.9 N/m with the mesh and the thickness.", "The cut breaks 57.0 Cu–Cu (2.53 to 2.54 Å) bonds per nm², for the two new faces together.", "The slab is bare and stoichiometric. A learned potential (PET-OMat) chose its cut and starting positions, from which r²SCAN relaxed it. A reconstruction may have been missed, and no other thickness was tried."], "caution": "The crystal's structure or ground state is in some doubt; see the notes after the results.", "values": {"surface_energy_J_per_m2": 1.64, "work_function_eV": 4.76, "tensile_surface_stress_averaged_over_directions_N_per_m": 1.3, "outer_atoms_move_out_from_slab_middle_A": {"Cu": -0.12}}, "measured": ["Measured on Cu (Fm-3m): mean surface energy 1.67 J/m².", "Measured on Cu (fcc, Fm-3m): mean surface energy 1.75 J/m².", "Measured on Cu (Fm-3m): work function 4.8 eV (surface before alkali metal deposition).", "Measured on Cu (Fm-3m): work function 4.7 eV (approximate value, photoelectric).", "Measured on Cu (Fm-3m): work function 4.48 eV."], "structure": {"cell": {"a": 2.526, "c": 18.635}, "sites": [["Cu", "3a", 0, 0, 0], ["Cu", "6c", 0, 0, 0.2224]], "relaxed_in": "r²SCAN", "starting_structure": "a calculated one from the Alexandria database", "slab": {"atoms": 21, "thickness_A": 15.2, "surface_cell": {"a": 2.53, "b": 6.38, "gamma": 101.4}}}, "ground_state": {"method": "r²SCAN", "program": "dft", "energy_above_hull_meV_per_atom": 6, "magnetic_order": "none"}, "notes_on_the_results": {"notes": ["The remaining notes are on the crystal's structure and ground state.", "Another structure of this formula, a measured one (COD 9013014) in space group Fm-3m, lies 6 meV per atom below the crystal."]}, "run_times": {"this_property": ["The learned potential PET-OMat, first guess at the structure, which DFT may not use (3 atoms): 5 s on 4 vCPUs (AMD EPYC).", "The learned potential PET-OMat, screening and relaxations of candidate slabs, 3 runs (at most 112 atoms): from 27 s (1 face) to 70 s (13 faces) on 16 vCPUs, summing to 2.3 min.", "r²SCAN relaxation in a fixed cell, 4 runs (cell with vacuum, 4 steps): from 7 s (9 atoms, 225 k-points) to 95 s (42 atoms, 45 k-points) on 16 vCPUs, summing to 3.1 min.", "r²SCAN single point, 5 runs: from 19 s (9 atoms, 484 k-points, cell with vacuum) to 2.2 min (6 atoms, 3,410 k-points) on 4 vCPUs (Intel Xeon), summing to 5.3 min.", "r²SCAN single point, 3 runs (cell with vacuum): from 28 s (21 atoms, 198 k-points) to 62 s (42 atoms, 110 k-points) on 16 vCPUs, summing to 2.3 min.", "Together these used 2.4 vCPU-hours.", "These runs were for 4 cuts of its faces together."]}}